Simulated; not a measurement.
{"formula": "Nb4Mo3Fe", "space_group": "Pmmm", "property": "magnetic ground state among collinear orders", "method": {"name": "r²SCAN", "program": "dft", "known_error": "On metals of V to Ni other than oxides and halides in our tests, it told rightly whether a magnet has a net moment or is an antiferromagnet in 82 of 96, made strong magnets' net moments 14% too large on average, and gave moments to 13 of 22 that have no magnetic order. Its competing phases and elements may have used any of our builds. Put on one zero, their energies agreed within 0.13 meV per atom in nine of ten, but about one magnetic run in fifty ended in another state."}, "notes": ["The moments are spins alone, and a site's is that within a sphere whose radius is about 0.4 of its atom's shortest bond.", "A label such as Nb2 counts that element's sites, in the structure's order.", "r²SCAN puts the magnetic metals Cr, Fe and Co too low in energy beside many of their compounds, so one that has been made can seem unstable, most of all where that element is among its competing phases.", "Plain r²SCAN's moments in the antiferromagnetic metals that we tested were about right where the measured ones are large, but 1 to 2 μB too high where those are about 2 μB or less. Plain r²SCAN also gives moments, small or large, to many metals that have no magnetic order."], "caution": "Some of these results are doubtful; see the notes after them.", "structure": {"cell": {"a": 3.208, "b": 4.51, "c": 8.985}, "sites": [["Nb", "1a", 0, 0, 0], ["Nb", "1c", 0, 0, 0.5], ["Nb", "2r", 0, 0.5, 0.2552], ["Mo", "1f", 0.5, 0.5, 0], ["Mo", "2s", 0.5, 0, 0.2558], ["Fe", "1h", 0.5, 0.5, 0.5]], "relaxed_in": "r²SCAN", "starting_structure": "a calculated one from the Alexandria database"}, "values": {"magnetic_order": "antiferromagnetic", "kind_of_order_is_decided_in_this_method": true, "net_moment_μB_per_formula_unit": 0.0, "site_moments_μB": {"Nb2": [0.3, -0.3], "Nb3": [0.19, -0.19], "Mo2": [0.09, -0.09], "Fe": [2.16, -2.16]}, "list_of_orders": [{"order": "the ground state's order (spins opposed in none of the Fe–Fe pairs at 3.20 Å, none at 4.52 Å and all at 8.97 Å)", "energy_meV_per_magnetic_atom": -14.9}, {"order": "parallel spins", "energy_meV_per_magnetic_atom": 0}, {"order": "spins opposed in none of the Fe–Fe pairs at 3.20 Å, all at 4.52 Å and none at 8.97 Å", "energy_meV_per_magnetic_atom": 28}, {"order": "spins opposed in none of the Fe–Fe pairs at 3.20 Å, all at 4.52 Å and all at 8.97 Å", "energy_meV_per_magnetic_atom": 34}, {"order": "spins opposed in all of the Fe–Fe pairs at 3.20 Å, all at 4.52 Å and all at 8.97 Å", "energy_meV_per_magnetic_atom": 68}]}, "ground_state": {"method": "r²SCAN", "program": "dft", "energy_above_hull_meV_per_atom": 46}, "notes_on_the_results": {"notes": ["By their coarse meshes of k-points, the list's energies can be several meV off.", "Spins are parallel out to 7.84 Å, and opposed in all of the Fe–Fe pairs at 8.98 Å and in none at 9.02 Å. The spins form alternating (001) layers, 9.0 Å apart.", "This is the lowest state found from 15 collinear starts. The list's distances and energies, per Fe, are from rougher runs with fewer k-points, on the structure relaxed from parallel spins. With the two compared states relaxed and with the full k-points, this state lies 15.2 meV per Fe below parallel spins. The list leaves out further states, from +38 up."]}}